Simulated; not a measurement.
{"series": "A molecule breaks one of a surface atom's bonds (the etchant: HF; the proton's relay: none; the surface: diamond(100)-(2×1), with one F on each dimer atom; the site: 1; the atom's end groups at first: F; the kind of bond: one to the solid; the earlier steps' gas: F₂)", "what_changes": "the number of earlier steps on that atom, and where an atom has unlike bonds the one that breaks", "about": "These values are gathered from the members' own records, and the series may have further members that aren't given here. A pair of members is compared in the methods that have both. The methods disagree on it if two put it in opposite orders, each by more than any stated margin, and it's otherwise too close to tell if one is within that margin. Signs are counted likewise. A percentage is null where the mean size is within the margin. Agreement between methods doesn't show that they're right.", "quantities": [{"quantity": "the barrier from the lowest earlier minimum on the surface to the saddle, in eV", "methods_and_checks": ["Plane-wave PAW DFT on slabs in VASP 6.6.1, with no zero-point terms. A learned potential proposed the structures, r²SCAN+rVV10 converged them, and any other method is a single point on those. Where 17 saddles from the same search were set against experiments, mostly for small molecules on silicon and metals, r²SCAN+rVV10's energy from the gas was off by 0.38 eV on average (70% of their mean size), and too low in 16. Against seven measured activation energies of eliminations from silanes, halodisilanes and germanes in the gas, r²SCAN+rVV10 with zero-point terms was off by 0.18 eV on average (8%), and missed our mark on the changes between like reactions (0.28 eV off, or about 100% of their mean size). On those molecules ωB97M-V (7%) and CCSD(T) (5%) met our marks. The highest step of one atom's removal didn't predict the measured activation energies of eight whole etches of Si and SiO₂, and missed our mark. Three of those, all by halogens or their atoms, had a stage for which no path to a stable product was found, and the other five were off by 0.8 eV on average (about 80%). These checks, and any counts of repeated searches, are from calculations in our DFT code, another code. The quickest 26 of 28 steps that were searched afresh in both codes had the same sort of outcome, though in one a search found only a part of the path. Their r²SCAN+rVV10 barriers and other energies differed by a mean 0.018 eV (under 2%), and by at most 0.05 eV but for two reaction energies (0.13 and 0.28 eV), whose searches probably found different products. The other 2 weren't compared. RPBE has no dispersion term, so can put a state that dispersion binds, as it does a large adsorbed molecule, far too high. The methods' agreement is therefore also counted without it. A value “on a cluster” is a hybrid's on the slab, corrected to the named method on a cluster that is cut from it, and so isn't independent of that hybrid's."], "members": [{"member": "0, (*C)₂(*CF)CF, bond to *C (a back bond)", "r²SCAN+rVV10": 6.81, "CCSD(T) on a cluster": 7.56, "HSE06-D3(BJ)": 7.29, "rev-vdW-DF2": 6.78, "RPBE": 7.52, "ωB97M-V on a cluster": 7.44}, {"member": "0, (*C)₂(*CF)CF, bond to *CF (a dimer bond)", "r²SCAN+rVV10": 6.02, "CCSD(T) on a cluster": 6.88, "HSE06-D3(BJ)": 6.6, "rev-vdW-DF2": 6.03, "RPBE": 6.78, "ωB97M-V on a cluster": 6.74}], "agreement": {"margin": 0.03, "all methods but CCSD(T) on a cluster and RPBE and ωB97M-V on a cluster": {"on_each_member's_sign": {"agree": 2, "disagree": 0}, "on_each_pair's_order": {"agree": 1, "disagree": 0}}, "all methods": {"on_each_member's_sign": {"agree": 2, "disagree": 0}, "on_each_pair's_order": {"agree": 1, "disagree": 0}}, "HSE06-D3(BJ) against r²SCAN+rVV10": {"on_each_member's_sign": {"agree": 2, "disagree": 0}, "on_each_pair's_order": {"agree": 1, "disagree": 0}, "mean_difference": 0.53, "mean_absolute_difference_as_percent_of_the_mean_size": 8.3, "mean_absolute_difference_in_changes_between_members_as_percent_of_their_mean_size": 12.7}, "rev-vdW-DF2 against r²SCAN+rVV10": {"on_each_member's_sign": {"agree": 2, "disagree": 0}, "on_each_pair's_order": {"agree": 1, "disagree": 0}, "mean_difference": -0.01, "mean_absolute_difference_as_percent_of_the_mean_size": 0.3, "mean_absolute_difference_in_changes_between_members_as_percent_of_their_mean_size": 5.1}, "CCSD(T) on a cluster against r²SCAN+rVV10": {"on_each_member's_sign": {"agree": 2, "disagree": 0}, "on_each_pair's_order": {"agree": 1, "disagree": 0}, "mean_difference": 0.805, "mean_absolute_difference_as_percent_of_the_mean_size": 12.5, "mean_absolute_difference_in_changes_between_members_as_percent_of_their_mean_size": 13.9}, "RPBE against r²SCAN+rVV10": {"on_each_member's_sign": {"agree": 2, "disagree": 0}, "on_each_pair's_order": {"agree": 1, "disagree": 0}, "mean_difference": 0.735, "mean_absolute_difference_as_percent_of_the_mean_size": 11.5, "mean_absolute_difference_in_changes_between_members_as_percent_of_their_mean_size": 6.3}, "ωB97M-V on a cluster against r²SCAN+rVV10": {"on_each_member's_sign": {"agree": 2, "disagree": 0}, "on_each_pair's_order": {"agree": 1, "disagree": 0}, "mean_difference": 0.675, "mean_absolute_difference_as_percent_of_the_mean_size": 10.5, "mean_absolute_difference_in_changes_between_members_as_percent_of_their_mean_size": 11.4}}}, {"quantity": "the largest rise on the whole way from the reactants to the products, any desorption included, in eV", "methods_and_checks": ["Plane-wave PAW DFT on slabs in VASP 6.6.1, with no zero-point terms. A learned potential proposed the structures, r²SCAN+rVV10 converged them, and any other method is a single point on those. Where 17 saddles from the same search were set against experiments, mostly for small molecules on silicon and metals, r²SCAN+rVV10's energy from the gas was off by 0.38 eV on average (70% of their mean size), and too low in 16. Against seven measured activation energies of eliminations from silanes, halodisilanes and germanes in the gas, r²SCAN+rVV10 with zero-point terms was off by 0.18 eV on average (8%), and missed our mark on the changes between like reactions (0.28 eV off, or about 100% of their mean size). On those molecules ωB97M-V (7%) and CCSD(T) (5%) met our marks. The highest step of one atom's removal didn't predict the measured activation energies of eight whole etches of Si and SiO₂, and missed our mark. Three of those, all by halogens or their atoms, had a stage for which no path to a stable product was found, and the other five were off by 0.8 eV on average (about 80%). These checks, and any counts of repeated searches, are from calculations in our DFT code, another code. The quickest 26 of 28 steps that were searched afresh in both codes had the same sort of outcome, though in one a search found only a part of the path. Their r²SCAN+rVV10 barriers and other energies differed by a mean 0.018 eV (under 2%), and by at most 0.05 eV but for two reaction energies (0.13 and 0.28 eV), whose searches probably found different products. The other 2 weren't compared. RPBE has no dispersion term, so can put a state that dispersion binds, as it does a large adsorbed molecule, far too high. The methods' agreement is therefore also counted without it. A value “on a cluster” is a hybrid's on the slab, corrected to the named method on a cluster that is cut from it, and so isn't independent of that hybrid's."], "members": [{"member": "0, (*C)₂(*CF)CF, bond to *C (a back bond)", "r²SCAN+rVV10": 6.81, "CCSD(T) on a cluster": 7.56, "HSE06-D3(BJ)": 7.29, "rev-vdW-DF2": 6.78, "RPBE": 7.59, "ωB97M-V on a cluster": 7.44}, {"member": "0, (*C)₂(*CF)CF, bond to *CF (a dimer bond)", "r²SCAN+rVV10": 6.02, "CCSD(T) on a cluster": 6.88, "HSE06-D3(BJ)": 6.6, "rev-vdW-DF2": 6.03, "RPBE": 6.82, "ωB97M-V on a cluster": 6.74}], "agreement": {"margin": 0.03, "all methods but CCSD(T) on a cluster and RPBE and ωB97M-V on a cluster": {"on_each_member's_sign": {"agree": 2, "disagree": 0}, "on_each_pair's_order": {"agree": 1, "disagree": 0}}, "all methods": {"on_each_member's_sign": {"agree": 2, "disagree": 0}, "on_each_pair's_order": {"agree": 1, "disagree": 0}}, "HSE06-D3(BJ) against r²SCAN+rVV10": {"on_each_member's_sign": {"agree": 2, "disagree": 0}, "on_each_pair's_order": {"agree": 1, "disagree": 0}, "mean_difference": 0.53, "mean_absolute_difference_as_percent_of_the_mean_size": 8.3, "mean_absolute_difference_in_changes_between_members_as_percent_of_their_mean_size": 12.7}, "rev-vdW-DF2 against r²SCAN+rVV10": {"on_each_member's_sign": {"agree": 2, "disagree": 0}, "on_each_pair's_order": {"agree": 1, "disagree": 0}, "mean_difference": -0.01, "mean_absolute_difference_as_percent_of_the_mean_size": 0.3, "mean_absolute_difference_in_changes_between_members_as_percent_of_their_mean_size": 5.1}, "CCSD(T) on a cluster against r²SCAN+rVV10": {"on_each_member's_sign": {"agree": 2, "disagree": 0}, "on_each_pair's_order": {"agree": 1, "disagree": 0}, "mean_difference": 0.805, "mean_absolute_difference_as_percent_of_the_mean_size": 12.5, "mean_absolute_difference_in_changes_between_members_as_percent_of_their_mean_size": 13.9}, "RPBE against r²SCAN+rVV10": {"on_each_member's_sign": {"agree": 2, "disagree": 0}, "on_each_pair's_order": {"agree": 1, "disagree": 0}, "mean_difference": 0.79, "mean_absolute_difference_as_percent_of_the_mean_size": 12.3, "mean_absolute_difference_in_changes_between_members_as_percent_of_their_mean_size": 2.5}, "ωB97M-V on a cluster against r²SCAN+rVV10": {"on_each_member's_sign": {"agree": 2, "disagree": 0}, "on_each_pair's_order": {"agree": 1, "disagree": 0}, "mean_difference": 0.675, "mean_absolute_difference_as_percent_of_the_mean_size": 10.5, "mean_absolute_difference_in_changes_between_members_as_percent_of_their_mean_size": 11.4}}}, {"quantity": "the saddle's energy from the gas, in eV", "methods_and_checks": ["Plane-wave PAW DFT on slabs in VASP 6.6.1, with no zero-point terms. A learned potential proposed the structures, r²SCAN+rVV10 converged them, and any other method is a single point on those. Where 17 saddles from the same search were set against experiments, mostly for small molecules on silicon and metals, r²SCAN+rVV10's energy from the gas was off by 0.38 eV on average (70% of their mean size), and too low in 16. Against seven measured activation energies of eliminations from silanes, halodisilanes and germanes in the gas, r²SCAN+rVV10 with zero-point terms was off by 0.18 eV on average (8%), and missed our mark on the changes between like reactions (0.28 eV off, or about 100% of their mean size). On those molecules ωB97M-V (7%) and CCSD(T) (5%) met our marks. The highest step of one atom's removal didn't predict the measured activation energies of eight whole etches of Si and SiO₂, and missed our mark. Three of those, all by halogens or their atoms, had a stage for which no path to a stable product was found, and the other five were off by 0.8 eV on average (about 80%). These checks, and any counts of repeated searches, are from calculations in our DFT code, another code. The quickest 26 of 28 steps that were searched afresh in both codes had the same sort of outcome, though in one a search found only a part of the path. Their r²SCAN+rVV10 barriers and other energies differed by a mean 0.018 eV (under 2%), and by at most 0.05 eV but for two reaction energies (0.13 and 0.28 eV), whose searches probably found different products. The other 2 weren't compared. RPBE has no dispersion term, so can put a state that dispersion binds, as it does a large adsorbed molecule, far too high. The methods' agreement is therefore also counted without it. A value “on a cluster” is a hybrid's on the slab, corrected to the named method on a cluster that is cut from it, and so isn't independent of that hybrid's."], "members": [{"member": "0, (*C)₂(*CF)CF, bond to *C (a back bond)", "r²SCAN+rVV10": 6.69, "CCSD(T) on a cluster": 7.5, "HSE06-D3(BJ)": 7.23, "rev-vdW-DF2": 6.71, "RPBE": 7.59, "ωB97M-V on a cluster": 7.38}, {"member": "0, (*C)₂(*CF)CF, bond to *CF (a dimer bond)", "r²SCAN+rVV10": 5.89, "CCSD(T) on a cluster": 6.82, "HSE06-D3(BJ)": 6.53, "rev-vdW-DF2": 5.95, "RPBE": 6.82, "ωB97M-V on a cluster": 6.67}], "agreement": {"margin": 0.03, "all methods but CCSD(T) on a cluster and RPBE and ωB97M-V on a cluster": {"on_each_member's_sign": {"agree": 2, "disagree": 0}, "on_each_pair's_order": {"agree": 1, "disagree": 0}}, "all methods": {"on_each_member's_sign": {"agree": 2, "disagree": 0}, "on_each_pair's_order": {"agree": 1, "disagree": 0}}, "HSE06-D3(BJ) against r²SCAN+rVV10": {"on_each_member's_sign": {"agree": 2, "disagree": 0}, "on_each_pair's_order": {"agree": 1, "disagree": 0}, "mean_difference": 0.59, "mean_absolute_difference_as_percent_of_the_mean_size": 9.4, "mean_absolute_difference_in_changes_between_members_as_percent_of_their_mean_size": 12.5}, "rev-vdW-DF2 against r²SCAN+rVV10": {"on_each_member's_sign": {"agree": 2, "disagree": 0}, "on_each_pair's_order": {"agree": 1, "disagree": 0}, "mean_difference": 0.04, "mean_absolute_difference_as_percent_of_the_mean_size": 0.6, "mean_absolute_difference_in_changes_between_members_as_percent_of_their_mean_size": 5.0}, "CCSD(T) on a cluster against r²SCAN+rVV10": {"on_each_member's_sign": {"agree": 2, "disagree": 0}, "on_each_pair's_order": {"agree": 1, "disagree": 0}, "mean_difference": 0.87, "mean_absolute_difference_as_percent_of_the_mean_size": 13.8, "mean_absolute_difference_in_changes_between_members_as_percent_of_their_mean_size": 15.0}, "RPBE against r²SCAN+rVV10": {"on_each_member's_sign": {"agree": 2, "disagree": 0}, "on_each_pair's_order": {"agree": 1, "disagree": 0}, "mean_difference": 0.915, "mean_absolute_difference_as_percent_of_the_mean_size": 14.5, "mean_absolute_difference_in_changes_between_members_as_percent_of_their_mean_size": 3.8}, "ωB97M-V on a cluster against r²SCAN+rVV10": {"on_each_member's_sign": {"agree": 2, "disagree": 0}, "on_each_pair's_order": {"agree": 1, "disagree": 0}, "mean_difference": 0.735, "mean_absolute_difference_as_percent_of_the_mean_size": 11.7, "mean_absolute_difference_in_changes_between_members_as_percent_of_their_mean_size": 11.3}}}, {"quantity": "the adsorption energy, in eV", "methods_and_checks": ["Plane-wave PAW DFT on slabs in VASP 6.6.1, with no zero-point terms. A learned potential proposed the structures, r²SCAN+rVV10 converged them, and any other method is a single point on those. Where 17 saddles from the same search were set against experiments, mostly for small molecules on silicon and metals, r²SCAN+rVV10's energy from the gas was off by 0.38 eV on average (70% of their mean size), and too low in 16. Against seven measured activation energies of eliminations from silanes, halodisilanes and germanes in the gas, r²SCAN+rVV10 with zero-point terms was off by 0.18 eV on average (8%), and missed our mark on the changes between like reactions (0.28 eV off, or about 100% of their mean size). On those molecules ωB97M-V (7%) and CCSD(T) (5%) met our marks. The highest step of one atom's removal didn't predict the measured activation energies of eight whole etches of Si and SiO₂, and missed our mark. Three of those, all by halogens or their atoms, had a stage for which no path to a stable product was found, and the other five were off by 0.8 eV on average (about 80%). These checks, and any counts of repeated searches, are from calculations in our DFT code, another code. The quickest 26 of 28 steps that were searched afresh in both codes had the same sort of outcome, though in one a search found only a part of the path. Their r²SCAN+rVV10 barriers and other energies differed by a mean 0.018 eV (under 2%), and by at most 0.05 eV but for two reaction energies (0.13 and 0.28 eV), whose searches probably found different products. The other 2 weren't compared. RPBE has no dispersion term, so can put a state that dispersion binds, as it does a large adsorbed molecule, far too high. The methods' agreement is therefore also counted without it. A value “on a cluster” is a hybrid's on the slab, corrected to the named method on a cluster that is cut from it, and so isn't independent of that hybrid's."], "members": [{"member": "0, (*C)₂(*CF)CF, bond to *C (a back bond)", "r²SCAN+rVV10": -0.12, "CCSD(T) on a cluster": -0.05, "HSE06-D3(BJ)": -0.06, "rev-vdW-DF2": -0.07, "RPBE": 0.07, "ωB97M-V on a cluster": -0.06}, {"member": "0, (*C)₂(*CF)CF, bond to *CF (a dimer bond)", "r²SCAN+rVV10": -0.12, "CCSD(T) on a cluster": -0.06, "HSE06-D3(BJ)": -0.07, "rev-vdW-DF2": -0.08, "RPBE": 0.04, "ωB97M-V on a cluster": -0.07}], "agreement": {"margin": 0.03, "all methods but CCSD(T) on a cluster and RPBE and ωB97M-V on a cluster": {"on_each_member's_sign": {"agree": 2, "disagree": 0}, "on_each_pair's_order": {"agree": 0, "disagree": 0, "too_close_to_tell": 1}}, "all methods": {"on_each_member's_sign": {"agree": 0, "disagree": 2}, "on_each_pair's_order": {"agree": 0, "disagree": 0, "too_close_to_tell": 1}}, "HSE06-D3(BJ) against r²SCAN+rVV10": {"on_each_member's_sign": {"agree": 2, "disagree": 0}, "on_each_pair's_order": {"agree": 0, "disagree": 0, "too_close_to_tell": 1}, "mean_difference": 0.055, "mean_absolute_difference_as_percent_of_the_mean_size": 45.8, "mean_absolute_difference_in_changes_between_members_as_percent_of_their_mean_size": null}, "rev-vdW-DF2 against r²SCAN+rVV10": {"on_each_member's_sign": {"agree": 2, "disagree": 0}, "on_each_pair's_order": {"agree": 0, "disagree": 0, "too_close_to_tell": 1}, "mean_difference": 0.045, "mean_absolute_difference_as_percent_of_the_mean_size": 37.5, "mean_absolute_difference_in_changes_between_members_as_percent_of_their_mean_size": null}, "CCSD(T) on a cluster against r²SCAN+rVV10": {"on_each_member's_sign": {"agree": 2, "disagree": 0}, "on_each_pair's_order": {"agree": 0, "disagree": 0, "too_close_to_tell": 1}, "mean_difference": 0.065, "mean_absolute_difference_as_percent_of_the_mean_size": 54.2, "mean_absolute_difference_in_changes_between_members_as_percent_of_their_mean_size": null}, "RPBE against r²SCAN+rVV10": {"on_each_member's_sign": {"agree": 0, "disagree": 2}, "on_each_pair's_order": {"agree": 0, "disagree": 0, "too_close_to_tell": 1}, "mean_difference": 0.175, "mean_absolute_difference_as_percent_of_the_mean_size": 145.8, "mean_absolute_difference_in_changes_between_members_as_percent_of_their_mean_size": null}, "ωB97M-V on a cluster against r²SCAN+rVV10": {"on_each_member's_sign": {"agree": 2, "disagree": 0}, "on_each_pair's_order": {"agree": 0, "disagree": 0, "too_close_to_tell": 1}, "mean_difference": 0.055, "mean_absolute_difference_as_percent_of_the_mean_size": 45.8, "mean_absolute_difference_in_changes_between_members_as_percent_of_their_mean_size": null}}}, {"quantity": "the reaction energy, in eV", "methods_and_checks": ["Plane-wave PAW DFT on slabs in VASP 6.6.1, with no zero-point terms. A learned potential proposed the structures, r²SCAN+rVV10 converged them, and any other method is a single point on those. Where 17 saddles from the same search were set against experiments, mostly for small molecules on silicon and metals, r²SCAN+rVV10's energy from the gas was off by 0.38 eV on average (70% of their mean size), and too low in 16. Against seven measured activation energies of eliminations from silanes, halodisilanes and germanes in the gas, r²SCAN+rVV10 with zero-point terms was off by 0.18 eV on average (8%), and missed our mark on the changes between like reactions (0.28 eV off, or about 100% of their mean size). On those molecules ωB97M-V (7%) and CCSD(T) (5%) met our marks. The highest step of one atom's removal didn't predict the measured activation energies of eight whole etches of Si and SiO₂, and missed our mark. Three of those, all by halogens or their atoms, had a stage for which no path to a stable product was found, and the other five were off by 0.8 eV on average (about 80%). These checks, and any counts of repeated searches, are from calculations in our DFT code, another code. The quickest 26 of 28 steps that were searched afresh in both codes had the same sort of outcome, though in one a search found only a part of the path. Their r²SCAN+rVV10 barriers and other energies differed by a mean 0.018 eV (under 2%), and by at most 0.05 eV but for two reaction energies (0.13 and 0.28 eV), whose searches probably found different products. The other 2 weren't compared. RPBE has no dispersion term, so can put a state that dispersion binds, as it does a large adsorbed molecule, far too high. The methods' agreement is therefore also counted without it. A value “on a cluster” is a hybrid's on the slab, corrected to the named method on a cluster that is cut from it, and so isn't independent of that hybrid's."], "members": [{"member": "0, (*C)₂(*CF)CF, bond to *C (a back bond)", "r²SCAN+rVV10": 4.5, "CCSD(T) on a cluster": 4.95, "HSE06-D3(BJ)": 4.9, "rev-vdW-DF2": 4.68, "RPBE": 5.53, "ωB97M-V on a cluster": 4.9}, {"member": "0, (*C)₂(*CF)CF, bond to *CF (a dimer bond)", "note": "It's to the lowest product found. The path's own is +5.40 eV in r²SCAN+rVV10. ", "r²SCAN+rVV10": 4.77, "HSE06-D3(BJ)": 5.07, "rev-vdW-DF2": 5.03, "RPBE": 6.05}], "agreement": {"margin": 0.03, "all methods but CCSD(T) on a cluster and RPBE and ωB97M-V on a cluster": {"on_each_member's_sign": {"agree": 2, "disagree": 0}, "on_each_pair's_order": {"agree": 1, "disagree": 0}}, "all methods": {"on_each_member's_sign": {"agree": 2, "disagree": 0}, "on_each_pair's_order": {"agree": 1, "disagree": 0}}, "HSE06-D3(BJ) against r²SCAN+rVV10": {"on_each_member's_sign": {"agree": 2, "disagree": 0}, "on_each_pair's_order": {"agree": 1, "disagree": 0}, "mean_difference": 0.35, "mean_absolute_difference_as_percent_of_the_mean_size": 7.6, "mean_absolute_difference_in_changes_between_members_as_percent_of_their_mean_size": 37.0}, "rev-vdW-DF2 against r²SCAN+rVV10": {"on_each_member's_sign": {"agree": 2, "disagree": 0}, "on_each_pair's_order": {"agree": 1, "disagree": 0}, "mean_difference": 0.22, "mean_absolute_difference_as_percent_of_the_mean_size": 4.7, "mean_absolute_difference_in_changes_between_members_as_percent_of_their_mean_size": 29.6}, "RPBE against r²SCAN+rVV10": {"on_each_member's_sign": {"agree": 2, "disagree": 0}, "on_each_pair's_order": {"agree": 1, "disagree": 0}, "mean_difference": 1.16, "mean_absolute_difference_as_percent_of_the_mean_size": 24.9, "mean_absolute_difference_in_changes_between_members_as_percent_of_their_mean_size": 92.6}}}]}